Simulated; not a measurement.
{"formula": "La4Ag2GaAl", "space_group": "R-3m", "property": "magnetic ground state among collinear orders", "method": {"name": "r²SCAN", "program": "dft", "known_error": "On metals with no moment on V to Ni or in an f shell in our tests, it told rightly whether a magnet has a net moment or is an antiferromagnet in 4 of 7, gave moments to 7 of 18 that have no magnetic order, and made weak magnets' moments several times too large. Its competing phases and elements may have used any of our builds. Put on one zero, their energies agreed within 0.13 meV per atom in nine of ten, but about one magnetic run in fifty ended in another state."}, "notes": ["The moments are spins alone, and a site's is that within a sphere whose radius is about 0.4 of its atom's shortest bond.", "A label such as La1 counts that element's sites, in the structure's order.", "The polarisation is averaged over about 0.1 eV."], "caution": "Some of these results are doubtful; see the notes after them.", "values": {"magnetic_order": "ferromagnetic", "kind_of_order_is_decided_in_this_method": false, "net_moment_μB_per_formula_unit": 0.54, "magnetisation_T": 0.028, "site_moments_μB": {"La1": 0.05, "La2": 0.07}, "spin_polarisation_at_fermi_level_percent": 21, "list_of_orders": [{"order": "parallel spins", "energy_meV_per_magnetic_atom": 0}, {"order": "no moments", "energy_meV_per_magnetic_atom": 0.9}]}, "structure": {"cell": {"a": 5.404, "c": 26.48}, "sites": [["La", "6c", 0, 0, 0.1221], ["La", "6c", 0, 0, 0.3725], ["Ag", "6c", 0, 0, 0.2438], ["Ga", "3a", 0, 0, 0], ["Al", "3b", 0, 0, 0.5]], "relaxed_in": "r²SCAN", "starting_structure": "a calculated one from the Alexandria database"}, "ground_state": {"method": "r²SCAN", "program": "dft", "energy_above_hull_meV_per_atom": 39}, "notes_on_the_results": {"notes": ["By their coarse meshes of k-points, the list's energies can be several meV off.", "The magnetic order is undecided, since the lowest states are too close to rank with confidence. One of them has no moments, and the values are for another. DFT often gives a metal weak moments that the real one lacks, so this one's may not be real.", "No state is clearly lower than this one, of those found from seven collinear starts. The list's distances and energies, per La, are from rougher runs with fewer k-points, on the structure relaxed from parallel spins. With the full k-points, and relaxed only where that promised a gain, the best other state lies 0.9 meV per La higher. One rougher run, whose opposed spins are slight within the atomic spheres, ended 0.3 meV per La above parallel spins, and isn't counted among the other states."]}}